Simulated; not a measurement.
{"formula": "Fe(CO3)(O2)", "space_group": "P1", "property": "dielectric response", "method": {"name": "r²SCAN+U+rVV10 (U = 2.5 eV on Fe) finite displacements for the vibrations and the Born charges, by forces and Berry phases, and HSE06 perturbation theory for the electronic permittivity, at 0 K, in its magnetic order", "program": "dft", "known_error": "In our tests of this method on magnetic insulators in which HSE06 gave a value, most of them with a U, the electronic permittivity was typically 5% from the measured one (12 crystals, whose mean errors reached 10%), and the static one typically 7% (15, many measured at room temperature, whose mean errors reached 21%)."}, "notes": ["Perturbation theory here doesn't take r²SCAN with spin, so the electronic permittivity is HSE06's, on the same structure.", "The indices and the reflectance, at normal incidence, hold well below the gap and above the vibrations, and the polarisability is by Clausius and Mossotti's relation. A single permittivity is a mean over directions, and the single index and the reflectance follow from the mean electronic permittivity. The principal indices are listed lowest first, and the birefringence is their spread.", "Tensors have x along a and y in the plane of a and b, and a Born tensor is that of the atom at its site's listed position, with a row for each direction of the field. An element's sites are numbered in the structure's order.", "The listed frequencies are harmonic, at Γ and transverse, with each degenerate set given once. Stability away from Γ wasn't calculated.", "The static permittivity is for a cell that keeps its shape, so it leaves out any part from a piezoelectric strain.", "The remaining notes are on the crystal's structure and ground state.", "In our tests on oxides, the gap in r²SCAN with a U missed measured ones by 0.5 eV on average, and was about as often too wide as too narrow.", "r²SCAN+U+rVV10 can choose the wrong magnetic order, or give one to a crystal that really has none."], "caution": "The crystal's structure or ground state is in some doubt; see the notes after the results.", "structure": {"cell": {"a": 3.808, "b": 4.425, "c": 4.564, "alpha": 82.5, "beta": 78.27, "gamma": 88.47}, "sites": [["Fe", "1a", 0, 0, 0], ["C", "1a", 0.4916, 0.4894, 0.0027], ["O", "1a", 0.0568, -0.0061, 0.5478], ["O", "1a", 0.2974, 0.3828, 0.8462], ["O", "1a", 0.4948, 0.7866, 1.0041], ["O", "1a", 0.681, 0.3273, 0.1605], ["O", "1a", 0.8998, 0.7897, 0.4408]], "relaxed_in": "r²SCAN+U+rVV10 (U = 2.5 eV on Fe)", "starting_structure": "a calculated one from the Alexandria database"}, "values": {"static_permittivity": 10.4, "electronic_permittivity": 4.48, "ionic_permittivity": 5.95, "refractive_index": 2.12, "principal_refractive_indices": [1.859, 1.925, 2.505], "birefringence": 0.646, "reflectance_below_the_gap": 0.128, "electronic_polarisability_Å3_per_formula_unit": 9.57, "static_permittivity_tensor": [[10.1, 0.1, 1.6], [0.1, 8.4, 0.81], [1.6, 0.81, 12.7]], "electronic_permittivity_tensor": [[3.73, 0.13, 0.81], [0.13, 3.73, 0.25], [0.81, 0.25, 5.98]], "born_charges_e": [{"site": "Fe", "mean": 3.78, "tensor": [[3.82, -0.09, -0.1], [-0.15, 3.32, 0.33], [0.17, 0.27, 4.21]]}, {"site": "C", "mean": 2.61, "tensor": [[2.64, -0.03, 2.03], [0.02, 4.0, -0.13], [0.79, -0.16, 1.18]]}, {"site": "O1", "mean": -1.28, "tensor": [[-0.52, -0.27, -0.52], [0.13, -0.06, -0.06], [-1.23, -1.63, -3.26]]}, {"site": "O2", "mean": -1.63, "tensor": [[-2.05, -1.02, -0.68], [-0.71, -1.96, -0.23], [-0.11, 0.07, -0.9]]}, {"site": "O3", "mean": -1.85, "tensor": [[-1.87, 0.06, -0.16], [0.03, -2.99, -0.05], [-0.06, 0, -0.7]]}, {"site": "O4", "mean": -1.6, "tensor": [[-2.06, 1.11, -0.64], [0.78, -2.03, 0.31], [-0.49, 0.29, -0.69]]}, {"site": "O5", "mean": -0.03, "tensor": [[0.03, 0.24, 0.06], [-0.1, -0.27, -0.16], [0.93, 1.15, 0.16]]}], "infrared_active_frequencies_cm-1": [134, 170, 193, 204, 236, 256, 270, 348, 357, 429, 453, 710, 718, 824, 1092, 1207, 1364, 1481], "permittivity_that_each_adds": [0.13, 0.89, 0.33, 0.73, 0.16, 0.99, 0.51, 0.68, 0.67, 0.23, 0.05, 0.01, 0.01, 0.03, 0.02, 0.11, 0.24, 0.18], "other_optical_frequencies_cm-1": [], "highest_polar_longitudinal_frequency_cm-1": 1578}, "ground_state": {"method": "r²SCAN+U+rVV10", "program": "dft", "energy_above_hull_meV_per_atom": 165, "magnetic_order": "antiferromagnetic"}, "notes_on_the_results": {"notes": ["Of the 5.95 that the ions add to the mean permittivity, 0.99 comes from the vibration at 256 cm⁻¹ (kinetic energy 66% O and 30% Fe), 0.89 from that at 170 cm⁻¹ (69% O and 30% Fe) and 0.73 from that at 204 cm⁻¹ (56% O and 34% Fe). The lowest vibration that adds 0.1 or more is at 134 cm⁻¹ (98% O), and adds 0.13. The polar vibrations' mean frequency, weighted by what each adds and taken over inverse squares, is 241 cm⁻¹.", "The lowest optical vibration's kinetic energy is 98% O, and the highest one's 72% C and 28% O.", "For comparison, the crystal was relaxed again and calculated wholly in PBEsol, with a U of 3.5 eV on Fe, without dispersion forces. Its volume there is 3.2% larger. Its gap on the k-mesh is then 0.93 eV. That gives a mean electronic permittivity of 7.98 and a static one of 14.9, with the lowest vibration at 119 cm⁻¹. That relaxation, and any run in PBEsol with phonons or Berry phases, count in this record's times, but not in its values.", "The remaining notes are on the crystal's structure and ground state.", "The crystal's relaxation moved far from the starting structure.", "The crystal's strongest bonds, judged by their lengths, formed layers before its relaxation, and now form a three-dimensional network."]}, "run_times": {"this_property": ["r²SCAN+U+rVV10 finite-difference Γ-point phonons with their ground state (14 atoms, 96 k-points, spin-polarised): 17 min on 16 vCPUs (Intel Xeon).", "r²SCAN+U+rVV10 single point with Berry-phase polarisation, 43 runs (14 atoms, 210 k-points, spin-polarised): 9 to 45 s each on 16 vCPUs, summing to 17 min.", "HSE06 single point (14 atoms, 32 k-points, spin-polarised): 17 s on 16 vCPUs (AMD EPYC).", "HSE06 DFPT permittivity and Born charges with their ground state (14 atoms, 32 k-points, further k-points of its own for the field's response, spin-polarised): 4.5 min on 16 vCPUs (Intel Xeon).", "PBEsol+U single point (14 atoms, 60 k-points, spin-polarised): 17 s on 4 vCPUs (AMD EPYC).", "PBEsol+U single point, 2 runs (14 atoms, spin-polarised): 14 s (270 k-points) and 19 s (360 k-points) on 16 vCPUs (AMD EPYC).", "PBEsol+U relaxation (14 atoms, 140 k-points, spin-polarised, 8 steps): 23 s on 16 vCPUs (AMD EPYC).", "PBEsol+U single point with band energies, 2 runs (14 atoms, 270 k-points, spin-polarised): 18 s (bands at 46 k-points) and 31 s (bands at 395 k-points) on 16 vCPUs (AMD EPYC).", "PBEsol+U DFPT Γ-point phonons, permittivity and Born charges with their ground state (14 atoms, 144 k-points, further k-points of its own for the field's response, spin-polarised): 2.9 min on 16 vCPUs (Intel Xeon).", "Together these used 12 vCPU-hours."]}}